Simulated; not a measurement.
{"formula": "Pd5Au2Al", "space_group": "I4/mmm", "property": "plasma frequency and Fermi velocity", "method": {"name": "r²SCAN", "program": "The DFT code and BoltzTraP2 26.3.1", "known_error": "In our tests on 28 metals, its plasma frequencies missed the measured ones by 13% in the median and were mostly too high, most of all in the magnets Fe and FeSn, at 1.7 and 2.6 times the measured."}, "notes": ["BoltzTraP2 interpolated the bands from 16422 irreducible k-points. The sums over the Fermi surface are at 300 K, without spin–orbit coupling. The plasma frequency is Drude's, unscreened. All electrons are taken to have one mean free path λ, which isn't calculated. Correlations that make electrons heavier are left out."], "structure": {"cell": {"a": 3.983, "c": 15.452}, "sites": [["Pd", "2a", 0, 0, 0], ["Pd", "8g", 0, 0.5, 0.1172], ["Au", "4e", 0, 0, 0.2497], ["Al", "2b", 0, 0, 0.5]], "relaxed_in": "r²SCAN", "starting_structure": "a calculated one from the Alexandria database"}, "values": {"plasma_frequency_eV": 4.16, "rms_fermi_velocity_1e5_m_per_s": 3.4, "resistivity_times_mean_free_path_1e-16_ohm_m2": 15.4, "lowest_plasma_frequency_eV": 3.38, "highest_plasma_frequency_eV": 4.5, "resistivity_times_mean_free_path_along_best_axis_1e-16_ohm_m2": 13.1, "resistivity_times_mean_free_path_along_worst_axis_1e-16_ohm_m2": 23.6}, "ground_state": {"method": "r²SCAN", "program": "dft", "energy_above_hull_meV_per_atom": 9, "magnetic_order": "none"}, "notes_on_the_results": {"notes": ["The plasma frequency is 4.50 eV in the ab plane and 3.38 along c, with a root mean square of 4.16. On their own k-mesh, these sums have 0.88 states per eV and atom at the Fermi level.", "The resistivity times λ is 13.1 × 10⁻¹⁶ Ω m² in the ab plane and 23.6 along c, with a harmonic mean of 15.4."]}, "run_times": {"this_property": ["r²SCAN single point with band energies, 2 runs (8 atoms, 400 k-points): 15 s (bands at 65 k-points) and 22 s (bands at 161 k-points) on 4 vCPUs (AMD EPYC).", "r²SCAN single point with band energies, 33 runs (8 atoms, 400 k-points): from 10 s (bands at 320 k-points) to 26 s (bands at 1,095 k-points) on 16 vCPUs (AMD EPYC), summing to 9.6 min.", "BoltzTraP2, band interpolation and Boltzmann transport, 5 runs (8 atoms, 8 bands): from 7 s (65 irreducible k-points) to 61 s (2,669 irreducible k-points) on 4 vCPUs (AMD EPYC), summing to 1.9 min.", "BoltzTraP2, band interpolation and Boltzmann transport, 2 runs (8 atoms, 8 bands): 6.5 min (7,560 irreducible k-points) and 25 min (16,422 irreducible k-points) on 32 vCPUs (Intel Xeon).", "Together these used 20 vCPU-hours."]}}